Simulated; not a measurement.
{"formula": "SrBi2Nb2O9", "space_group": "Cmc2_1", "property": "relaxed structure and ground state", "method": {"name": "optB86b-vdW", "program": "VASP 6.6.1", "in_general": "The crystal is relaxed with density functional theory in VASP, a plane-wave PAW code, using optB86b-vdW, a nonlocal van der Waals functional, with spin. DFT starts from a learned potential's guess (PET-MAD or PET-OMat) where that lies near the starting structure, and from the starting structure too where the guess goes far. A few collinear magnetic orders are tried wherever a moment survives, and the relaxation keeps the starting symmetry unless such an order lowers it. All this is at 0 K, for perfectly ordered crystals, without zero-point energy, spin–orbit coupling or a Hubbard U. VASP gives the energies, forces and stresses, and our own optimiser moves the atoms and the cell, with the stress corrected for the finite cutoff.", "caveats": ["Spin–orbit coupling, which is left out, may narrow this gap. In our tests on 266 insulators with bismuth, pooled over methods from PBE and r²SCAN to hybrids and G₀W₀, it took 0.45 eV off the gap in the median, and up to 1.7."]}, "structure": {"cell": {"a": 24.88, "b": 5.566, "c": 5.568}, "sites": [["Sr", "4a", 0, 0.2484, 0], ["Bi", "8b", 0.1995, 0.2217, 0.0551], ["Nb", "8b", 0.0843, 0.2512, 0.4922], ["O", "4a", 0, 0.2995, 0.4626], ["O", "8b", 0.068, 0.0234, 0.7412], ["O", "8b", 0.0862, 0.4666, 0.1887], ["O", "8b", 0.1581, 0.1829, 0.4638], ["O", "8b", 0.2484, 0.4885, 0.2753]], "relaxed_in": "optB86b-vdW", "starting_structure": "a calculated one from the Materials Project", "before_relaxation": {"space_group": "Cmc2_1", "cell": {"a": 25.405, "b": 5.648, "c": 5.688}, "sites": [["Sr", "4a", 0, 0.2484, 0], ["Bi", "8b", 0.2003, 0.2138, 0.0822], ["Nb", "8b", 0.0827, 0.2513, 0.4919], ["O", "4a", 0, 0.3065, 0.4506], ["O", "8b", 0.0653, 0.0242, 0.7326], ["O", "8b", 0.0863, 0.471, 0.1856], ["O", "8b", 0.1551, 0.1689, 0.4544], ["O", "8b", 0.2493, 0.4784, 0.291]]}}, "values": {"volume_Å3_per_atom": 13.77, "density_g_per_cm3": 7.2, "formation_energy_eV_per_atom": -2.472, "band_gap_eV": 2.41, "least_direct_gap_eV": 2.41, "magnetic_order": "none"}, "notes_on_the_results": {"notes": ["Relaxed SrBi₂Nb₂O₉: space group Cmc2_1, 28 atoms in the primitive cell, 13.77 Å³ per atom, 7.20 g/cm³", "Neighbours: Sr has 12 O (8 at 2.52 to 2.68 and 4 at 3.01 to 3.18 Å) [distorted SrO₁₂ cuboctahedron]. Bi has 6 O at 2.21 to 2.55 Å. Nb has 6 O at 1.88 to 2.12 Å [NbO₆ octahedron, uneven bonds, angles 81 to 101°]. O1 has 2 Nb at 2.12 Å (163° apart) and 4 Sr (2 at 2.52 to 2.59 and 2 at 3.01 to 3.06 Å). O2 has 2 Nb at 1.92 and 2.11 Å (156° apart) and 2 Sr at 2.55 and 2.64 Å. O3 has 2 Nb at 1.91 and 2.07 Å (160° apart) and 2 Sr at 2.68 and 3.18 Å. O4 has 1 Nb at 1.88 Å and 2 Bi at 2.51 and 2.53 Å. O5 has 4 Bi at 2.21 to 2.55 Å. The shortest Sr–Nb distance is 3.45 Å, Bi–Bi 3.72 Å, Bi–Nb 3.76 Å, Sr–Sr 3.92 Å and Nb–Nb 3.93 Å.", "Formation energy: −2.472 eV per atom, from fcc Sr (space group Fm-3m), rhombohedral Bi (space group R-3m), bcc Nb (space group Im-3m) and O₂ molecules.", "Magnetism: no moments survive from a start with parallel spins.", "Band gap (optB86b-vdW): 2.41 eV, direct, at the zone-boundary point k = (1, 0, 0). The conduction bands are as low at Γ, to within 0.01 eV. Spin–orbit coupling, which is left out, may narrow this gap. In our tests on 266 insulators with bismuth, pooled over methods from PBE and r²SCAN to hybrids and G₀W₀, it took 0.45 eV off the gap in the median, and up to 1.7. Here k is in the reciprocal axes of the conventional cell."]}, "run_times": {"this_calculation": ["The learned potential PET-MAD, first guess at the structure, which DFT may not use (28 atoms): 14 s on 4 vCPUs (AMD EPYC).", "VASP, optB86b-vdW single point, 2 runs (28 atoms): 5.8 min (20 k-points, spin-polarised, light settings) and 6.0 min (60 k-points) on 32 vCPUs (AMD EPYC).", "The learned potential PET-OMat, finite-difference Hessian to precondition DFT's relaxation (28 atoms): 15 s on 4 vCPUs (AMD EPYC).", "VASP, optB86b-vdW relaxation (28 atoms, 20 k-points, 5 steps): 12 min on 32 vCPUs (AMD EPYC).", "VASP, optB86b-vdW single point with band energies (28 atoms, 36 k-points, bands at 53 k-points): 12 min on 32 vCPUs (Intel Xeon).", "Together these used 19 vCPU-hours."]}}